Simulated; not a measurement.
{"formula": "Cs2Mn3S4", "space_group": "Ibam", "property": "phonon spectrum", "method": {"name": "harmonic phonons by finite displacements in r²SCAN+rVV10", "program": "The DFT code for the forces and phonopy 4.13 for the interpolation, with our own scripts for the force constants and sums", "known_error": "In our tests of r²SCAN on magnetic insulators, mostly with a U, the highest optical frequency at Γ, without any longitudinal shift, was typically 1% from the measured one and at worst 35% (17 crystals), and the entropy, which lacks the spins' part, up to 22% too low (4)."}, "notes": ["The force constants are from frozen waves at 5 distinct wavevectors, on a superlattice that is at least 11 Å across.", "The LO–TO splitting is from Born charges and ε∞ found by perturbation theory with PBEsol+U, on the crystal as relaxed in PBEsol+U, with a U of 3.9 eV on Mn, so the longitudinal modes and the highest frequency are less sure than the rest.", "The optical frequencies at Γ are without the shift of the longitudinal modes.", "The sums over the modes are given whether or not the crystal survives to each temperature, and leave out anharmonicity, thermal expansion and the spins' part.", "An instability between the calculated wavevectors could be missed, as could a weak one to a uniform strain.", "The Debye temperature is that of a Debye spectrum with the same mean frequency, and can lie far from the usual one, which rests on the sound waves.", "The dispersion's lines are in the reciprocal axes of the conventional cell, and run from Γ up to the wave that doubles the primitive cell. A point with * is interpolated, which is least sure for the lowest branches, and can make a real mode imaginary. At ζ = 0 the longitudinal modes have their shift for that direction.", "Wavevectors q are in the reciprocal axes of the conventional cell.", "The remaining notes are on the crystal's structure and ground state.", "Without a U, the gap in r²SCAN+rVV10 of a compound with moments on an open d shell can be several times too narrow.", "r²SCAN+rVV10 can choose the wrong magnetic order, or give one to a crystal that really has none."], "caution": "The crystal's structure or ground state is in some doubt; see the notes after the results.", "structure": {"cell": {"a": 5.802, "b": 11.371, "c": 14.058}, "sites": [["Cs", "8j", 0.2331, 0.3797, 0], ["Mn", "4a", 0, 0, 0.25], ["Mn", "8g", 0, 0.262, 0.25], ["S", "16k", 0.2263, 0.1329, 0.1543]], "relaxed_in": "r²SCAN+rVV10", "starting_structure": "a measured one from the Crystallography Open Database"}, "values": {"has_imaginary_modes": false, "highest_frequency_cm-1": 340, "optical_frequencies_at_gamma_cm-1": [54, 56, 57, 57, 57, 58, 62, 67, 73, 73, 74, 78, 92, 96, 96, 98, 106, 107, 114, 117, 117, 124, 129, 146, 154, 171, 177, 203, 215, 222, 222, 225, 226, 238, 238, 280, 284, 284, 285, 285, 286, 286, 286, 291, 307, 308, 308, 308, 311, 313, 324], "highest_longitudinal_frequency_at_gamma_cm-1": 340, "frequencies_at_zone_boundary_cm-1": {"q = (0, 1/2, 1/2)": [34, 34, 40, 40, 57, 57, 62, 62, 64, 64, 69, 69, 72, 72, 80, 80, 92, 92, 102, 102, 110, 110, 116, 116, 124, 124, 153, 153, 174, 174, 210, 210, 222, 222, 227, 227, 237, 237, 282, 282, 284, 284, 286, 286, 288, 288, 304, 304, 308, 308, 311, 311, 329, 329], "q = (0, 0, 1)": [45, 46, 49, 49, 53, 53, 56, 62, 63, 67, 67, 69, 74, 77, 80, 86, 87, 88, 97, 105, 105, 114, 116, 117, 125, 127, 146, 152, 173, 176, 205, 215, 222, 222, 226, 229, 236, 238, 281, 284, 284, 285, 286, 286, 286, 287, 292, 302, 303, 313, 313, 316, 323, 336], "q = (1/2, 1/2, 0)": [46, 50, 50, 53, 53, 56, 59, 61, 62, 67, 68, 70, 71, 79, 89, 91, 97, 98, 106, 108, 113, 115, 116, 117, 129, 130, 130, 131, 158, 160, 223, 223, 224, 225, 228, 229, 240, 241, 281, 282, 283, 284, 288, 290, 291, 292, 298, 302, 305, 306, 306, 312, 313, 319], "q = (1/2, 0, 1/2)": [47, 47, 52, 52, 56, 56, 61, 61, 64, 64, 72, 72, 83, 83, 87, 87, 90, 90, 101, 101, 109, 109, 124, 124, 124, 124, 141, 141, 156, 156, 224, 224, 225, 225, 226, 226, 242, 242, 280, 280, 285, 285, 288, 288, 292, 292, 298, 298, 305, 305, 309, 309, 318, 318]}, "dispersion_cm-1": {"(ζ, 0, 0)": {"ζ = 0": [0, 0, 0, 54, 56, 57, 57, 57, 58, 62, 73, 73, 73, 74, 78, 92, 96, 96, 98, 106, 107, 114, 117, 117, 124, 130, 146, 154, 171, 177, 203, 215, 222, 222, 225, 226, 238, 243, 280, 284, 285, 285, 286, 286, 286, 291, 307, 307, 308, 308, 311, 313, 324, 336], "ζ = 1/2*": [47, 47, 53, 54, 57, 58, 59, 60, 62, 64, 70, 73, 82, 85, 86, 87, 88, 92, 96, 106, 106, 112, 123, 124, 124, 125, 141, 142, 155, 158, 224, 224, 225, 225, 225, 227, 242, 242, 279, 281, 284, 286, 287, 289, 291, 292, 297, 300, 303, 306, 308, 313, 313, 321], "ζ = 1": [45, 46, 49, 49, 53, 53, 56, 62, 63, 67, 67, 69, 74, 77, 80, 86, 87, 88, 97, 105, 105, 114, 116, 117, 125, 127, 146, 152, 173, 176, 205, 215, 222, 222, 226, 229, 236, 238, 281, 284, 284, 285, 286, 286, 286, 287, 292, 302, 303, 313, 313, 316, 323, 336]}, "(0, ζ, 0)": {"ζ = 0": [0, 0, 0, 54, 56, 57, 57, 57, 58, 62, 67, 73, 74, 78, 79, 92, 96, 96, 98, 106, 107, 114, 117, 117, 124, 129, 146, 154, 171, 177, 203, 222, 222, 222, 225, 226, 237, 238, 280, 284, 285, 285, 285, 286, 286, 291, 307, 308, 308, 308, 311, 313, 324, 335], "ζ = 1/2*": [31, 32, 49, 50, 52, 55, 55, 60, 64, 66, 66, 70, 73, 74, 83, 85, 87, 90, 100, 104, 110, 110, 116, 116, 123, 125, 153, 153, 173, 175, 209, 211, 222, 222, 226, 229, 237, 238, 282, 282, 283, 285, 285, 286, 287, 290, 301, 306, 306, 309, 311, 314, 329, 329], "ζ = 1": [45, 46, 49, 49, 53, 53, 56, 62, 63, 67, 67, 69, 74, 77, 80, 86, 87, 88, 97, 105, 105, 114, 116, 117, 125, 127, 146, 152, 173, 176, 205, 215, 222, 222, 226, 229, 236, 238, 281, 284, 284, 285, 286, 286, 286, 287, 292, 302, 303, 313, 313, 316, 323, 336]}, "(0, 0, ζ)": {"ζ = 0": [0, 0, 0, 54, 56, 57, 57, 57, 58, 62, 67, 73, 73, 74, 78, 92, 96, 98, 106, 107, 113, 114, 117, 117, 124, 129, 146, 154, 171, 177, 203, 215, 222, 222, 225, 226, 237, 239, 280, 284, 285, 285, 285, 286, 286, 286, 291, 307, 308, 308, 308, 311, 324, 340], "ζ = 1/2*": [25, 26, 41, 51, 55, 57, 58, 58, 58, 63, 66, 69, 71, 73, 82, 90, 92, 97, 105, 105, 106, 114, 117, 117, 124, 128, 146, 152, 172, 176, 204, 216, 222, 222, 225, 227, 237, 239, 280, 284, 284, 285, 286, 286, 286, 287, 291, 304, 304, 311, 312, 313, 323, 338], "ζ = 1": [45, 46, 49, 49, 53, 53, 56, 62, 63, 67, 67, 69, 74, 77, 80, 86, 87, 88, 97, 105, 105, 114, 116, 117, 125, 127, 146, 152, 173, 176, 205, 215, 222, 222, 226, 229, 236, 238, 281, 284, 284, 285, 286, 286, 286, 287, 292, 302, 303, 313, 313, 316, 323, 336]}}, "density_of_states": {"bin_width_cm-1": 20, "percent_of_modes": [0, 2, 12, 13, 8, 10, 4, 5, 2, 0, 3, 11, 1, 0, 15, 12, 2]}, "mean_frequency_cm-1": 172, "mean_frequency_by_element_cm-1": {"Cs": 63, "Mn": 174, "S": 226}, "debye_temperature_of_the_mean_frequency_K": 330, "widest_gap_cm-1": 35, "branch_groups": [{"branches": 30, "range_cm-1": [0, 177], "kinetic_energy_percent": {"Cs": 40, "Mn": 36, "S": 24}}, {"branches": 8, "range_cm-1": [203, 244], "kinetic_energy_percent": {"S": 61, "Mn": 39}}, {"branches": 16, "range_cm-1": [279, 340], "kinetic_energy_percent": {"S": 75, "Mn": 25}}], "zero_point_energy_meV_per_atom": 32.0, "vibrational_free_energy_meV_per_atom": {"50 K": 31, "100 K": 26, "200 K": 5, "298 K": -27, "600 K": -167, "1000 K": -412}, "vibrational_entropy_J_per_K_mol_atoms": {"50 K": 5.3, "100 K": 13.6, "200 K": 26.5, "298 K": 35.5, "600 K": 52.2, "1000 K": 64.8}, "isochoric_heat_capacity_J_per_K_mol_atoms": {"50 K": 8.6, "100 K": 15.5, "200 K": 21.4, "298 K": 23.2, "600 K": 24.5, "1000 K": 24.8}, "isochoric_specific_heat_at_298_K_J_per_g_K": 0.373, "mean_on_site_force_constant_N_per_m": {"Cs": 33, "Mn": 122, "S": 110}, "rms_displacement_along_one_axis_at_298_K_Å": {"Cs": 0.132, "Mn": 0.109, "S": 0.111}, "rms_displacement_along_one_axis_at_0_K_Å": {"Cs": 0.047, "Mn": 0.049, "S": 0.055}, "rms_displacement_by_axis_at_298_K_Å": {"Cs": {"a": 0.136, "b": 0.13, "c": 0.132}, "Mn": {"a": 0.104, "b": 0.107, "c": 0.114}, "S": {"a": 0.11, "b": 0.111, "c": 0.113}}}, "ground_state": {"method": "r²SCAN+rVV10", "program": "dft", "energy_above_hull_meV_per_atom": 0, "magnetic_order": "antiferromagnetic"}, "notes_on_the_results": {"notes": ["The zone's boundary is listed only where a wave doubles the cell. The softest mode there has 60% of its kinetic energy on Cs, 21% on Mn and 19% on S. Cs moves furthest.", "The forces are those of its calculated antiferromagnetic order at 0 K.", "The remaining notes are on the crystal's structure and ground state.", "Only estimates put some other structures of this formula higher, so one may still be lower. They rest partly on a stored DFT result in the DFT code's r²SCAN, shifted by a fit to the scale of the DFT code's r²SCAN+rVV10, and partly on a structure that a learned potential relaxed, and DFT didn't."]}, "run_times": {"this_property": ["r²SCAN+rVV10 single point, 68 runs (spin-polarised): from 28 s (18 atoms, 64 k-points) to 92 s (36 atoms, 32 k-points) on 16 vCPUs (AMD EPYC), summing to 65 min.", "PBEsol+U single point, 2 runs (18 atoms, spin-polarised): 26 s (24 k-points) and 46 s (80 k-points) on 4 vCPUs (AMD EPYC).", "PBEsol+U relaxation (18 atoms, 24 k-points, spin-polarised, 5 steps): 16 s on 16 vCPUs (AMD EPYC).", "PBEsol+U single point with band energies, 2 runs (18 atoms, 80 k-points, spin-polarised): 32 s (bands at 42 k-points) and 37 s (bands at 58 k-points) on 16 vCPUs (AMD EPYC).", "PBEsol+U DFPT permittivity and Born charges with their ground state (18 atoms, 45 k-points, further k-points of its own for the field's response, spin-polarised): 64 s on 16 vCPUs (AMD EPYC).", "phonopy, phonon spectrum and thermal properties from given force constants (18 atoms): 4 s on 4 vCPUs (AMD EPYC).", "phonopy, phonon density of states from given force constants (18 atoms): 2 s on 4 vCPUs (AMD EPYC).", "phonopy, phonon dispersion from given force constants (18 atoms): 2 s on 4 vCPUs (AMD EPYC).", "Together these used 18 vCPU-hours."]}}